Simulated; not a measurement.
{"formula": "BaPd(SO4)2", "space_group": "C2/m", "property": "phonon spectrum", "method": {"name": "harmonic phonons by finite displacements in r²SCAN", "program": "The DFT code for the forces and phonopy 4.13 for the dynamical matrices, with our own scripts for the force constants, their interpolation and the sums", "known_error": "In our tests of r²SCAN on insulators without moments, the highest optical frequency at Γ, without any longitudinal shift, was typically 1.3% from the measured one (91 crystals) and the entropy at 298 K 1.2% (62), with nine in ten within about 6 and 4%, but one soft polar mode was 30% too low. Those tests had phonopy's usual interpolation, and not this one, which hasn't been tested against measurement. It's least sure for the softest sound waves, which it can make too stiff or too soft, and so for the displacements, above all in layers, chains or molecules."}, "notes": ["The force constants are from frozen waves at 6 distinct wavevectors, on a superlattice that is at least 10 Å across.", "The LO–TO splitting is from Born charges and ε∞ found by perturbation theory with r²SCAN.", "The optical frequencies at Γ are without the shift of the longitudinal modes.", "The sums over the modes are given whether or not the crystal survives to each temperature, and leave out anharmonicity and thermal expansion.", "An instability between the calculated wavevectors could be missed, as could a weak one to a uniform strain.", "The Debye temperature is that of a Debye spectrum with the same mean frequency, and can lie far from the usual one, which rests on the sound waves.", "Wavevectors q are in the reciprocal axes of the conventional cell.", "The remaining notes are on the crystal's structure and ground state.", "In our tests on compounds of Rh, Ir, Pd, Pt or Au with oxygen or a halogen, the gap in r²SCAN was typically 30 to 50% narrower than HSE06's, which may itself be too wide."], "structure": {"cell": {"a": 10.408, "b": 5.069, "c": 8.14, "beta": 118.7}, "sites": [["Ba", "2a", 0, 0, 0], ["Pd", "2c", 0, 0, 0.5], ["S", "4i", 0.406, 0, 0.232], ["O", "4i", 0.285, 0, 0.2724], ["O", "4i", 0.3637, 0, 0.0317], ["O", "8j", 0.0027, 0.2606, 0.314]], "relaxed_in": "r²SCAN", "starting_structure": "a calculated one from the Alexandria database"}, "values": {"has_imaginary_modes": false, "highest_frequency_cm-1": 1288, "optical_frequencies_at_gamma_cm-1": [68, 75, 86, 104, 108, 117, 126, 128, 169, 189, 201, 258, 267, 305, 340, 409, 412, 502, 526, 573, 592, 602, 615, 665, 684, 941, 954, 964, 974, 1081, 1136, 1242, 1244], "highest_longitudinal_frequency_at_gamma_cm-1": 1288, "frequencies_at_zone_boundary_cm-1": {"q = (1, 0, 0)": [21, 35, 41, 44, 70, 88, 106, 119, 125, 135, 136, 155, 193, 200, 257, 272, 309, 345, 414, 417, 502, 526, 582, 588, 598, 618, 670, 687, 942, 962, 964, 973, 1106, 1128, 1242, 1283], "q = (0, 0, 1/2)": [24, 26, 56, 65, 69, 73, 78, 99, 127, 133, 141, 177, 200, 200, 253, 265, 310, 349, 404, 417, 501, 527, 586, 589, 598, 619, 664, 688, 942, 962, 968, 973, 1135, 1141, 1240, 1251], "q = (1/2, 1/2, 1/2)": [44, 61, 78, 82, 86, 95, 103, 108, 145, 146, 165, 200, 200, 230, 246, 274, 288, 315, 400, 407, 520, 546, 567, 586, 611, 627, 657, 674, 950, 958, 969, 1080, 1092, 1099, 1247, 1250], "q = (1, 0, 1/2)": [49, 51, 52, 71, 75, 76, 83, 115, 122, 130, 131, 178, 192, 206, 257, 267, 307, 343, 405, 423, 500, 527, 575, 590, 601, 616, 666, 695, 942, 957, 962, 974, 1092, 1126, 1239, 1287], "q = (1/2, 1/2, 0)": [51, 65, 66, 70, 86, 102, 108, 117, 131, 151, 164, 200, 203, 226, 247, 281, 287, 309, 401, 405, 523, 545, 568, 586, 618, 619, 657, 674, 954, 956, 960, 1078, 1096, 1109, 1245, 1252]}, "dispersion_cm-1": {"(ζ, 0, 0)": {"ζ = 0": [0, 0, 0, 68, 85, 86, 104, 114, 117, 126, 130, 169, 201, 211, 258, 267, 305, 341, 409, 416, 502, 526, 583, 592, 602, 615, 665, 687, 941, 963, 964, 974, 1109, 1136, 1243, 1274], "ζ = 1/2*": [17, 22, 51, 58, 78, 87, 103, 108, 122, 127, 131, 174, 198, 201, 256, 270, 308, 343, 410, 418, 502, 526, 583, 590, 599, 617, 668, 686, 942, 962, 963, 974, 1109, 1131, 1243, 1277], "ζ = 1": [21, 35, 41, 44, 70, 88, 106, 119, 125, 135, 136, 155, 193, 200, 257, 272, 309, 345, 414, 417, 502, 526, 582, 588, 598, 618, 670, 687, 942, 962, 964, 973, 1106, 1128, 1242, 1283]}, "(0, ζ, 0)": {"ζ = 0": [0, 0, 0, 68, 75, 99, 104, 108, 122, 126, 128, 169, 189, 202, 258, 267, 337, 340, 409, 412, 502, 532, 573, 592, 602, 623, 665, 684, 954, 964, 974, 1081, 1090, 1136, 1243, 1244], "ζ = 1/2*": [45, 53, 68, 73, 82, 107, 108, 116, 143, 147, 165, 200, 203, 226, 246, 279, 287, 311, 398, 408, 523, 544, 568, 587, 618, 618, 658, 674, 954, 956, 960, 1085, 1091, 1109, 1246, 1250], "ζ = 1": [21, 35, 41, 44, 70, 88, 106, 119, 125, 135, 136, 155, 193, 200, 257, 272, 309, 345, 414, 417, 502, 526, 582, 588, 598, 618, 670, 687, 942, 962, 964, 973, 1106, 1128, 1242, 1283]}, "(0, 0, ζ)": {"ζ = 0": [0, 0, 0, 68, 77, 86, 104, 108, 117, 126, 142, 169, 201, 203, 258, 267, 305, 348, 409, 412, 502, 526, 583, 592, 602, 615, 665, 687, 941, 964, 967, 974, 1136, 1141, 1243, 1247], "ζ = 1/4*": [19, 30, 43, 50, 73, 81, 86, 117, 124, 129, 136, 174, 201, 201, 255, 266, 308, 348, 406, 415, 502, 527, 584, 591, 599, 618, 664, 688, 942, 963, 967, 973, 1135, 1141, 1241, 1249], "ζ = 1/2": [24, 26, 56, 65, 69, 73, 78, 99, 127, 133, 141, 177, 200, 200, 253, 265, 310, 349, 404, 417, 501, 527, 586, 589, 598, 619, 664, 688, 942, 962, 968, 973, 1135, 1141, 1240, 1251]}}, "density_of_states": {"bin_width_cm-1": 100, "percent_of_modes": [17, 18, 10, 5, 5, 11, 11, 0, 0, 9, 3, 4, 6]}, "mean_frequency_cm-1": 472, "mean_frequency_by_element_cm-1": {"Ba": 88, "Pd": 186, "S": 670, "O": 507}, "debye_temperature_of_the_mean_frequency_K": 906, "widest_gap_cm-1": 245, "branch_groups": [{"branches": 14, "range_cm-1": [0, 230], "kinetic_energy_percent": {"O": 52, "Ba": 21, "Pd": 15, "S": 11}}, {"branches": 2, "range_cm-1": [244, 281], "kinetic_energy_percent": {"O": 84, "S": 15}}, {"branches": 2, "range_cm-1": [287, 350], "kinetic_energy_percent": {"O": 56, "Pd": 35}}, {"branches": 2, "range_cm-1": [398, 423], "kinetic_energy_percent": {"O": 98}}, {"branches": 2, "range_cm-1": [500, 546], "kinetic_energy_percent": {"O": 95}}, {"branches": 4, "range_cm-1": [567, 629], "kinetic_energy_percent": {"O": 73, "S": 26}}, {"branches": 2, "range_cm-1": [656, 696], "kinetic_energy_percent": {"O": 83, "S": 16}}, {"branches": 6, "range_cm-1": [941, 1146], "kinetic_energy_percent": {"O": 72, "S": 28}}, {"branches": 2, "range_cm-1": [1239, 1288], "kinetic_energy_percent": {"O": 56, "S": 44}}], "zero_point_energy_meV_per_atom": 87.9, "vibrational_free_energy_meV_per_atom": {"50 K": 87, "100 K": 85, "200 K": 73, "298 K": 55, "600 K": -33, "1000 K": -201}, "vibrational_entropy_J_per_K_mol_atoms": {"50 K": 2.8, "100 K": 7.4, "200 K": 14.9, "298 K": 20.9, "600 K": 34.3, "1000 K": 45.9}, "isochoric_heat_capacity_J_per_K_mol_atoms": {"50 K": 4.6, "100 K": 8.6, "200 K": 13.4, "298 K": 16.6, "600 K": 21.5, "1000 K": 23.5}, "isochoric_specific_heat_at_298_K_J_per_g_K": 0.456, "mean_on_site_force_constant_N_per_m": {"Ba": 81, "Pd": 332, "S": 1196, "O": 362}, "rms_displacement_along_one_axis_at_298_K_Å": {"Ba": 0.12, "Pd": 0.103, "S": 0.112, "O": 0.147}, "rms_displacement_along_one_axis_at_0_K_Å": {"Ba": 0.042, "Pd": 0.038, "S": 0.046, "O": 0.068}, "rms_displacement_by_axis_at_298_K_Å": {"Ba": {"a": 0.14, "b": 0.107, "c": 0.11}, "Pd": {"a": 0.127, "b": 0.074, "c": 0.101}, "S": {"a": 0.137, "b": 0.091, "c": 0.105}, "O": {"a": 0.165, "b": 0.133, "c": 0.131}}}, "ground_state": {"method": "r²SCAN", "program": "dft", "energy_above_hull_meV_per_atom": 25, "magnetic_order": "none"}, "notes_on_the_results": {"notes": ["For the interpolation, each force constant, apart from the dipoles' part, which is summed by Ewald's method, is shared among its pair's periodic images, with weights that fall as the seventh power of their distance, and the shares are then adjusted to meet Born and Huang's conditions of rotational invariance and zero stress. That leaves the modes at the superlattice's own wavevectors as they were calculated.", "The zone's boundary is listed only where a wave doubles the cell. The softest mode there has 33% of its kinetic energy on Ba, 27% on O, 26% on Pd and 14% on S, and moves the atoms mostly along c.", "The dispersion's lines are in the reciprocal axes of the conventional cell, and run from Γ up to the wave that doubles the primitive cell. A point with * is interpolated, which is least sure for the lowest branches, and can make a real mode imaginary, or an imaginary one real. At ζ = 0 the longitudinal modes have their shift for that direction."]}, "run_times": {"this_property": ["r²SCAN single point (12 atoms, 144 k-points): 19 s on 4 vCPUs (AMD EPYC).", "r²SCAN single point, 100 runs: from 7 s (12 atoms, 144 k-points) to 26 s (24 atoms, 72 k-points) on 16 vCPUs, summing to 24 min.", "r²SCAN DFPT permittivity and Born charges with their ground state (12 atoms, 100 k-points, further k-points of its own for the field's response): 21 s on 16 vCPUs (AMD EPYC).", "phonopy, phonon spectrum and thermal properties from given force constants (12 atoms): 5 s on 4 vCPUs (AMD EPYC).", "phonopy, phonon spectrum and thermal properties from given force constants (12 atoms): 46 s on 1 vCPU (Intel Xeon).", "phonopy, phonon density of states from given force constants (12 atoms): 19 s on 1 vCPU (Intel Xeon).", "phonopy, phonon dispersion from given force constants (12 atoms): 1 s on 1 vCPU (Intel Xeon).", "Together these used 6.5 vCPU-hours."]}}